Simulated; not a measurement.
{"formula": "KSb5S8", "space_group": "Pc", "property": "the band gap in LAK, TASK, mTASK or HLE17, semilocal stand-ins for a hybrid", "method": {"name": "a meta-GGA made for gaps, starting from the crystal as relaxed in r²SCAN+rVV10", "program": "VASP 6.6.1", "settings": {"functional": "mTASK"}, "run_in": "mTASK", "in_general": "Each meta-GGA is self-consistent on the ground state's structure and magnetic order, without spin–orbit coupling. Against measured gaps, our mean signed errors for s–p semiconductors and for insulators over 4.5 eV were: TASK +0.1 and −0.5 eV, mTASK +0.4 and +0.5, LAK −0.2 and −2.4, HLE17 −0.3 and −1.7, and r²SCAN −0.6 and −2.5. All were low for oxides with empty d shells, and TASK averaged −0.7 in oxides and fluorides. VASP gives the levels, and our own scripts find the band edges. Any check in GPAW calls Libxc through a wrapper of our own for LAK and HLE17, and makes some of its PAW files afresh."}, "values": {"band_gap_in_mTASK_in_eV": 2.41, "excess_of_the_least_direct_gap_over_the_band_gap_in_mTASK_in_eV": 0.01}, "structure": {"cell": {"a": 8.183, "b": 19.437, "c": 12.074, "beta": 131.16}, "sites": [["K", "2a", 0, 0.0507, 0], ["K", "2a", 0.0763, 0.441, 0.2703], ["Sb", "2a", 0.0549, 0.1294, 0.734], ["Sb", "2a", 0.2591, 0.2606, 0.2551], ["Sb", "2a", 0.2812, 0.2274, 0.5612], ["Sb", "2a", 0.4449, 0.3709, 0.0579], ["Sb", "2a", 0.4847, 0.0457, 0.4684], ["Sb", "2a", 0.5005, 0.4574, 0.7193], ["Sb", "2a", 0.6723, 0.1505, 0.2956], ["Sb", "2a", 0.68, 0.214, 0.0029], ["Sb", "2a", 0.8725, 0.2888, 0.8129], ["Sb", "2a", 0.9149, 0.3519, 0.5328], ["S", "2a", 0.0357, 0.1587, 0.2137], ["S", "2a", 0.0596, 0.4011, 0.8543], ["S", "2a", 0.077, 0.1105, 0.5429], ["S", "2a", 0.0961, 0.4606, 0.5517], ["S", "2a", 0.2483, 0.2781, 0.7317], ["S", "2a", 0.2973, 0.2243, 0.0818], ["S", "2a", 0.413, 0.0817, 0.9563], ["S", "2a", 0.4718, 0.4033, 0.2644], ["S", "2a", 0.513, 0.3423, 0.6034], ["S", "2a", 0.5118, 0.0355, 0.2797], ["S", "2a", 0.5509, 0.4927, 0.0547], ["S", "2a", 0.6286, 0.1972, 0.4648], ["S", "2a", 0.6517, 0.1661, 0.8058], ["S", "2a", 0.8562, 0.323, 0.0057], ["S", "2a", 0.8681, 0.0172, 0.6853], ["S", "2a", 0.914, 0.2936, 0.3518]], "relaxed_in": "r²SCAN+rVV10", "starting_structure": "a calculated one from the Materials Project"}, "notes_on_the_results": {"notes": ["Band gap in mTASK, by VASP, on the structure that r²SCAN+rVV10 gave: 2.41 eV, indirect, from a point near k = (0.24, 0.07, 0.17) to a point near k = (0.17, 0.02, 0.15). At their nearest, the two edges' k-points lie 0.08 Å⁻¹ apart. The least direct gap is 2.42 eV, at a point near k = (0.23, 0.06, 0.13). Here k is in the reciprocal axes of the conventional cell.", "Band gap in r²SCAN+rVV10 itself, by our DFT code in the ground state: 1.77 eV, indirect, from a point near k = (0.26, 0, 0.16) to a point near k = (0.17, 0.03, 0.15)."]}, "run_times": {"this_calculation": ["VASP, mTASK ground state and band-edge search (56 atoms, 8 k-points): 2.6 h on 16 vCPUs (AMD EPYC)."]}}